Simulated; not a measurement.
{"formula": "K4Na2Si6O15", "space_group": "C2/c", "property": "point defect", "of": {"defect": "interstitial K"}, "method": {"name": "HSE06 supercell at one k-point, with the atoms held where r²SCAN left them after a search in PBEsol, and corrected for its size", "program": "VASP 6.6.1, with our DFT code for the band gap and the permittivities, and pydefect 0.10.1 for the correction"}, "notes": ["Charges from +1 to −1 were calculated, in a supercell of 108 atoms whose images lie 10.5 Å apart. There, at one mean-value k-point, away from Γ, VASP relaxed six defect structures with PBEsol, and then, with r²SCAN, the best at each charge that the defect held. A relaxation stops, often at its first step in the second functional, once it is predicted to gain under 4 meV more in the first or 8 meV in the second, and that gain is counted. One that runs out of steps may have up to 50 meV left. The size correction (after Kumagai and Oba) uses a static permittivity of 5.1 to 6.9 by axis.", "Only its likeliest places were calculated, so a lower one may have been missed. Only the nearest neighbours are listed, so longer bonds may be left out.", "The remaining notes are on the crystal's structure and ground state.", "The gap in r²SCAN is typically 20 to 30% too narrow, by our tests."], "caution": "Some of these results are doubtful; see the notes after them.", "values": {"host_band_gap_eV": 5.99, "stable_charges": [1, 0], "further_charges_may_be_stable": true, "transition_levels": [{"charges": "+1/0", "above_valence_band_eV": null, "below_conduction_band_eV": null}]}, "structure": {"cell": {"a": 19.759, "b": 7.329, "c": 12.685, "beta": 117.91}, "sites": [["K", "8f", 0.0634, 0.1257, 0.1686], ["K", "8f", 0.2479, 0.3167, 0.1634], ["Na", "8f", 0.0813, 0.4121, 0.5904], ["Si", "8f", 0.0665, 0.2463, 0.887], ["Si", "8f", 0.1507, 0.1076, 0.5007], ["Si", "8f", 0.1746, 0.4531, 0.3856], ["O", "4e", 0, 0.7249, 0.25], ["O", "8f", 0.0422, 0.3157, 0.9815], ["O", "8f", 0.0867, 0.0254, 0.8961], ["O", "8f", 0.1321, 0.3089, 0.435], ["O", "8f", 0.1441, 0.1144, 0.6194], ["O", "8f", 0.1457, 0.3434, 0.9021], ["O", "8f", 0.1596, 0.4164, 0.2545], ["O", "8f", 0.234, 0.04, 0.5144]], "relaxed_in": "r²SCAN", "starting_structure": "a measured one from the Crystallography Open Database"}, "ground_state": {"method": "r²SCAN", "program": "our DFT code", "energy_above_hull_meV_per_atom": 4, "magnetic_order": "none"}, "notes_on_the_results": {"notes": ["VASP then ran HSE06 on two of the defect's structures and on the perfect cell, with the atoms held. Those are the states that were stable in r²SCAN or might become so, and the hybrid hasn't tested any other charge. The valence-band top is the perfect cell's highest level, moved by r²SCAN's step from its k-point to the true top, and the gap of 6.0 eV is HSE06's by our DFT code.", "As the Fermi level rises through the gap, the defect's charge goes from +1 to 0. (+1/0) isn't settled: at a charge of 0, the study in r²SCAN, with self-interaction taken out, traps its electron, and the hybrid binds it less than that study does, and by under 0.6 eV if at all, on a structure from that study. It isn't known whether the defect can turn negative.", "Counting from the valence-band top, the study from r²SCAN's energies, in the same gap, has (+1/0) at 5.51 eV. That study's energy at a charge of 0 isn't plain r²SCAN's, whose self-interaction tends to spread a carrier. The trapped electron's energy is taken from its orbital, as calculated in the same structure without that carrier. Not all of that study's levels are settled.", "At a charge of +1, it has 7 O at 2.67 to 3.19 Å, 1 K at 3.00 Å, 1 Na at 3.06 Å and 2 Si at 3.14 to 3.18 Å, and one K atom has moved 0.8 Å away from it.", "With self-interaction taken out, the study in r²SCAN traps an electron 0.48 eV from the conduction-band bottom, at a charge of 0. Methods can differ by half an eV or more on such a carrier, even on one structure.", "These further numbers aren't settled. A state at a charge of 0 isn't counted, since a carrier is bound less than in r²SCAN with its self-interaction taken out. If it is counted, then by HSE06's own states, at +1 and 0, (+1/0) lies 0.59 eV inside the conduction band.", "No starting structure put a second electron into the first one's distortion, so a state with two may lie lower than any here, which would deepen its level or add one.", "HSE06 often makes so wide a gap too narrow, by a few tenths of an eV or, in the widest, by over 2 eV, so levels may lie further from one edge or both than is given, and one just inside the true gap may be missed."], "on_the_method": {"known_error": "This sort of defect wasn't checked systematically, but donors' levels deeper than 0.1 eV were 0.3 eV from measured ones on average, and anion vacancies' 0.5 eV."}}, "run_times": {"this_property": ["Our DFT code, r²SCAN single point (54 atoms, 16 k-points): 23 s on 4 vCPUs (AMD EPYC).", "Our DFT code, HSE06 single point with band energies (54 atoms, 12 k-points, bands at 2 k-points): 6.3 min on 32 vCPUs (Intel Xeon).", "Our DFT code, r²SCAN single point with band energies (54 atoms, 30 k-points, bands at 4 k-points): 27 s on 4 vCPUs (Intel Xeon 6975P-C).", "Our DFT code, r²SCAN DFPT Γ-point phonons, permittivity and Born charges with their ground state (54 atoms, 16 k-points, further k-points of its own for the field's response): 2.1 min on 16 vCPUs (AMD EPYC).", "pydefect, finite-size charge corrections, 10 runs: 2 to 4 s each on 4 vCPUs (AMD EPYC), summing to 27 s.", "Its runs, timed or not, include those on the perfect crystal, and the semilocal search for the defect's structures."]}}